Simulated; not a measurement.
{"formula": "Y2Ir5AlB2", "space_group": "P4/mbm", "property": "optical response and colour of a metal", "method": {"name": "r²SCAN", "program": "dft", "known_error": "In our tests on 21 metals, its reflectance near 633 nm missed the measured one by 4 percentage points in the median, but by 19 to 28 in copper, TiN and AuAl₂, and in an earlier test by 38 in VN."}, "notes": ["The spectrum is that of independent particles, without local fields or spin–orbit coupling. The free electrons' damping isn't calculated, but taken as 0.1 eV. The transitions between bands are smeared by 0.1 eV, and their lifetimes, which would smooth peaks and dips, are left out.", "A reflectance is a flat surface's at normal incidence, and the colour is that of its mirror reflection in daylight. They and ε are means over polarisations. The film is free-standing and has that mean ε, and the sunlight is AM1.5G. The sphere is far smaller than the wavelength, and a value for a range is a mean over photon energy.", "The lowest plasmon is taken as the first energy at which ε₁ rises through zero with an ε₂ under 2, or under 5 if that zero is sharp. The strongest peak of energy loss can lie far higher. Over 8 eV ε₁ often grazes zero, so the plasmon can be many eV wide, and another zero could have counted. Its energy hasn't been tested against measurement."], "structure": {"cell": {"a": 9.594, "c": 3.1}, "sites": [["Y", "4g", 0.1775, 0.6775, 0], ["Ir", "2c", 0, 0.5, 0.5], ["Ir", "8j", 0.0679, 0.2192, 0.5], ["Al", "2a", 0, 0, 0], ["B", "4g", 0.3782, 0.8782, 0]], "relaxed_in": "r²SCAN", "starting_structure": "a calculated one from the Alexandria database"}, "values": {"unscreened_plasma_energy_of_free_electrons_eV": 2.17, "least_unscreened_plasma_energy_over_polarisations_eV": 1.77, "polarisation_of_plasmon_and_onset": "along c", "lowest_plasmon_eV": 19.83, "interband_onset_eV": null, "reflectance_percent": {"450 nm": 49, "550 nm": 49, "633 nm": 50, "650 nm": 49}, "permittivity_at_633_nm": {"ε1": 11, "ε2": 21}, "interband_ε2": {"0.5 eV": 36, "0.75 eV": 20, "1 eV": 24, "1.25 eV": 21, "1.5 eV": 19, "2 eV": 21, "3 eV": 14, "5 eV": 10}, "colour_CIELAB": {"L*": 76, "a*": -1, "b*": 1, "C*": 1}, "sunlight_absorbed_by_an_opaque_piece_percent": 50, "daylight_through_a_10_nm_film_percent": 22, "width_of_hyperbolic_range_eV": 0.26, "absorption_of_a_small_sphere_in_water_um2_per_um3": {"400 to 700 nm": 12, "700 to 1350 nm": 4.7}, "mean_interband_ε2_from_800_to_2500_nm": 22}, "ground_state": {"method": "r²SCAN", "program": "dft", "energy_above_hull_meV_per_atom": 12, "magnetic_order": "none"}, "notes_on_the_results": {"notes": ["The free electrons' plasma energy is 2.17 eV (1.8 across c and 2.8 along c). The plasmon is given for light polarised along c, where the crystal conducts best. That polarisation's ε₁ first rises through zero at 1.11 eV, but with an ε₂ of 7.8 that is too damped to count as a plasmon. The lowest zero that is sharp, or has little loss, is the plasmon at 19.83 eV.", "For light polarised along c, the ε₂ of the transitions between bands is already over 1 at 0.3 eV, the lowest energy that is looked at, so no onset is given. A clear window, in which it stays under 1 just above the plasmon, is looked for only where the plasmon lies under 5 eV.", "At 633 nm, depending on the polarisation, it reflects 52% across c and 45% along c, a contrast of 7 points.", "Between 0.5 and 5 eV, a small sphere of it in water absorbs with its most prominent peak at 1.08 eV, where its cross-section for each volume is 6.0 μm² per μm³ and ε is −1.6 + 8.1i for the polarisation that absorbs most. By 5 eV that cross-section has risen further, to 35. The sphere's plasmon needs ε₁ near −3.5 and a small ε₂.", "From 0.64 eV to 0.90 eV the crystal is hyperbolic: ε₁ is negative for one polarisation and positive for another, and in both larger in size than ε₂. The loss matters least at 0.72 eV, where ε is 25 + 20i across c and −29 + 24i along c. Its lower end is set by the positive ε₁, and just beyond it ε is 22 + 22i across c. Its upper end is set by the negative ε₁, and just beyond it ε is −12 + 12i along c."]}, "run_times": {"this_property": ["r²SCAN single point with independent-particle optics (20 atoms, 224 k-points, 112-point k-mesh for the optics, 276 bands, k·p interpolation between the k-points): 3.2 min on 4 vCPUs (AMD EPYC)."]}}